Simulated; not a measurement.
{"formula": "PtCuSb4", "space_group": "P2_1/c", "property": "orbital make-up of the electronic states", "method": {"name": "r²SCAN, with Löwdin's projections of the states", "program": "our DFT code", "known_error": "In our tests on 61 crystals, our DFT code and VASP agreed within 0.05 eV on a centre and 1 point on a share nine times in ten, but another choice of orbitals often changes a share by 10 to 60% of itself, and typically moves a centre by 0.1 eV, or by 0.3 for an early metal's d and 0.7 for a metal's p."}, "notes": ["Our DFT code projects the states on free atoms' orbitals, made orthogonal by Löwdin's method, and our own script averages over energy, so counts and shares are approximate.", "A shell's centre is the mean energy of the middle 80% of its filled states, over all its element's atoms, and its marks are the means around their 10% and 90% points. Its count includes its share of the bonds, so a formally empty shell has one too.", "Energies are from the Fermi level, and states are counted down to −12 eV, or −17 for Sb 5s and Sb 5p. A shell may have gaps between its marks, so its centre is a mean and needn't be a level. Weight in a distant band can pull a mark far out, and the centre too.", "Densities of states are of both spins, and are converged to about 5%, except beside narrow peaks and in dips. Those at the Fermi level are averaged over about 0.1 eV, so beside a steep edge they take in its tail.", "The rest of the states lies in shells that aren't named, such as most elements' outer s, or in no orbital, as between the atoms. Most metals' empty p shells aren't projected on, so their neighbours' counts and shares take in part of that weight.", "These states are calculated without spin–orbit coupling, which would split Pt 5d and Sb 5p."], "values": {"filled_shells": {"Pt 5d": {"electrons_per_atom": 9.0, "centre_eV": -4.05, "lower_mark_eV": -5.9, "upper_mark_eV": -2.5}, "Cu 3d": {"electrons_per_atom": 9.7, "centre_eV": -3.74, "lower_mark_eV": -4.6, "upper_mark_eV": -3.0}, "Sb 5s": {"electrons_per_atom": 1.8, "centre_eV": -9.37, "lower_mark_eV": -11.6, "upper_mark_eV": -3.6}, "Sb 5p": {"electrons_per_atom": 3.3, "centre_eV": -3.33, "lower_mark_eV": -7.1, "upper_mark_eV": -0.8}}, "states_at_the_fermi_level_per_eV_per_atom": 0.44, "mean_states_per_eV_per_atom_in_ranges_from_the_fermi_level": {"−1.5 to 0 eV": 0.46, "−0.3 to 0 eV": 0.38, "0 to 0.3 eV": 0.44, "0 to 1.5 eV": 0.35}, "shares_at_the_fermi_level_percent": {"Sb 5p": 68, "Sb 5s": 10, "Pt 5d": 9, "Cu 3d": 7, "the rest": 6}, "states_at_the_fermi_level_per_eV_per_atom_of_its_element": {"Pt 5d": 0.23, "Cu 3d": 0.19, "Sb 5s": 0.064, "Sb 5p": 0.45}}, "structure": {"cell": {"a": 6.469, "b": 6.501, "c": 6.495, "beta": 89.76}, "sites": [["Pt", "2a", 0, 0, 0], ["Cu", "2d", 0.5, 0, 0.5], ["Sb", "4e", 0.1278, 0.1249, 0.6257], ["Sb", "4e", 0.3744, 0.6302, 0.6268]], "relaxed_in": "r²SCAN", "starting_structure": "a calculated one from the Alexandria database"}, "ground_state": {"method": "r²SCAN", "program": "our DFT code", "energy_above_hull_meV_per_atom": 74, "magnetic_order": "none"}, "notes_on_the_results": {"notes": ["Within 1.5 eV of the Fermi level the density of states, per eV and atom and averaged over about 0.1 eV, is highest (0.81) at −1.00 eV. Within 1.5 eV of the Fermi level it is lowest (0.13) at +1.35 eV."]}, "run_times": {"this_property": ["Our DFT code, r²SCAN single point with density of states (12 atoms, 6×6×6 k-mesh, 10×10×10 k-mesh for the density of states): 92 s on 16 vCPUs (Intel Xeon)."]}}